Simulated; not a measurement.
{"formula": "Sc5AgGa2", "space_group": "I4/mcm", "property": "magnetic ground state among collinear orders", "method": {"name": "r²SCAN", "program": "dft", "known_error": "On metals with no moment on V to Ni or in an f shell in our tests, it told rightly whether a magnet has a net moment or is an antiferromagnet in 4 of 7, gave moments to 7 of 18 that have no magnetic order, and made weak magnets' moments several times too large. Its competing phases and elements may have used any of our builds. Put on one zero, their energies agreed within 0.13 meV per atom in nine of ten, but about one magnetic run in fifty ended in another state."}, "values": {"magnetic_order": "none", "kind_of_order_is_decided_in_this_method": true, "net_moment_μB_per_formula_unit": 0.0}, "structure": {"cell": {"a": 7.095, "c": 13.488}, "sites": [["Sc", "4c", 0, 0, 0], ["Sc", "16l", 0.1682, 0.6682, 0.1457], ["Ag", "4a", 0, 0, 0.25], ["Ga", "8h", 0.3733, 0.8733, 0]], "relaxed_in": "r²SCAN", "starting_structure": "a calculated one from the Alexandria database"}, "ground_state": {"method": "r²SCAN", "program": "dft", "energy_above_hull_meV_per_atom": 39}, "notes_on_the_results": {"notes": ["No lower state came from starting with parallel or opposed spins."]}}